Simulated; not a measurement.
{"title": "On amorphous HfF₄, one Hf atom takes 1 hfac in exchange for the surface's halide", "sort": "ligand exchange", "process": "A model of a step in thermal atomic layer etching. Materials and reagents are varied systematically, so this pair needn't be a known or workable etch.", "surface": "amorphous HfF₄. The reacting atom is one of the top Hf atoms, chosen for its low coordination. It starts with 6 F as neighbours, of which 2 F are terminal.", "notation": "Each energy is that of its equation's right side less the left, so it's negative where energy is released. What isn't in square brackets is a gas. hfac is hexafluoroacetylacetonate.", "series": [{"series": "On fluorides and fluorinated surfaces, a metal atom takes 1 hfac in exchange for the surface's halide", "what_changes": "the surface", "here": "amorphous HfF₄"}, {"series": "On surfaces of HfF₄, a metal atom takes 1 hfac in exchange for the surface's halide", "what_changes": "the face or the site", "here": "amorphous HfF₄"}, {"series": "On amorphous HfF₄, one Hf atom takes 1 of an anionic ligand in exchange for the surface's halide", "what_changes": "the ligand", "here": "hfac"}, {"series": "On amorphous HfF₄, one Hf atom takes one hfac after another", "what_changes": "their number", "here": 1}], "method": {"slab": "The slab is the lowest of 16 melts that were quenched within about 25 ps by the learned potential PET-MAD with D3(BJ). Both its sides were relaxed in r²SCAN+rVV10 before its lowest atoms were held. For this record DFT relaxed all but the 41 held atoms of the slab's 105 (Hf₂₁F₈₄), in a periodic cell of 11.80 by 11.80 Å at 90° (1.39 nm²) that is 30 Å high.", "dft": "Plane-wave PAW DFT in our DFT code, with a cutoff of 570 eV (around which the plane waves fade out), the Γ point alone, Gaussian smearing of 0.02 eV and a dipole correction. Each gas is one molecule in a box, at the same cutoff. Structures were converged on r²SCAN+rVV10's own forces, to 0.03 eV/Å unless a doubt says otherwise, by our optimiser, in which a learned potential only chooses the next point. Each energy is then a single point with a search for lower electronic states, magnetic ones included. The values in HSE06-D3(BJ), rev-vdW-DF2, RPBE and ωB97M-V are such single points on r²SCAN+rVV10's structures, and not those methods' own minima or saddles. RPBE has no dispersion term, so can put a state that dispersion binds, as it does a large adsorbed molecule, far too high.", "search": "Each changed surface was searched with the potential PET-MAD-S 1.6, learned from r²SCAN without spin, with D3(BJ) added, in 144 to 480 relaxations from random starts, short hot dynamics, ligands placed anew and hops of anions. Only forms in which every ligand is whole and bonded to the reacting atom, and no other metal atom has moved by over 1.6 Å, were counted. Those counts include a deeper search, from new starts and with more moves of anions, for the surface without its Hf atom and 4 F. Molecules' shapes and spins were searched with the learned potential OrbMol-v2. DFT relaxed the lowest one or few of each, and its own lowest is given. A lower form may exist."}, "known_errors": ["This sort missed our check against the temperatures at which chlorosilanes and TiCl₄ begin to etch fluoride powders, which tests only an order. Over 17 cases, the energy of an atom's whole removal from one flat face in r²SCAN+rVV10 put 28 of 38 like pairs (74%) in the measured order, where the mark was 75% and chance gives 50%. Those cases rest on seven slabs, and no other ligand or sort of surface was tested.", "A search with twice the effort and another seed led DFT to a form of one of the changed surfaces over 0.1 eV lower in 11 of 46 repeated cases (by up to 1.33 eV). Those repeats were made without any deeper search. On halides, slabs with 1.5 to 2.1 times the atoms changed 12 cases' energies by 0.076 eV on average (2.1% of their mean size), and by at most 0.22. VASP, on the same structures and where it found the same total moments, changed 26 cases' energies by 0.035 eV on average (1.3% of their mean size), and by at most 0.18. A finer k-mesh changed 24 cases' energies by 0.007 eV on average (0.2% of their mean size), and by at most 0.08.", "With two or more ligands on the atom, one search alone can miss a far lower form. ", "Molecules and crystals passed our check of the changes between like cases, against measured or tabulated enthalpies, which include the vibrations that these energies lack. r²SCAN+rVV10's mean errors, with their shares of the enthalpies' mean size, were 0.17 eV (5%) for 19 sublimations of halides, 0.10 eV (9%) for 13 gaseous dimers and adducts, 0.31 eV (33%) for 9 gas reactions that each exchange two to four F for Cl (half of it from InF₃ alone) and 0.33 eV (35%) for 4 reactions that form gaseous acetylacetonates. In the first two groups its values mostly lie above the enthalpies. On r²SCAN+rVV10's structures the four shares were 4, 8, 50 and 52% in HSE06-D3(BJ); 11, 10, 39 and 46% in rev-vdW-DF2; 43, 42, 41 and 53% in RPBE; 4, 5, 35 and 24% in ωB97M-V.", "Energies are electronic ones, extrapolated to no smearing, with no zero-point, thermal or entropy terms and no spin–orbit coupling. They hold for this slab and coverage, and the slab's size wasn't varied for this case.", "These are differences between minima. No barrier was calculated, nor any decomposition of the ligands, and each gas is the one written molecule, though some would condense or form larger ones."], "doubts": ["An amorphous surface has many unlike sites, and this is one site of one small model."], "values": [{"quantity": "energy to take up the last ligand from its acid", "definition": "[the starting surface] + Hhfac → [the surface with 1 hfac on its Hf atom and 1 F fewer] + HF", "eV": {"r²SCAN+rVV10": -0.64, "HSE06-D3(BJ)": -0.61, "rev-vdW-DF2": -0.46, "RPBE": 0.18, "ωB97M-V": -0.68}, "agreement": "The 4 methods with dispersion agree on the sign, and span 0.22 eV, or 34% of r²SCAN+rVV10's value. RPBE, without dispersion, has the opposite sign to r²SCAN+rVV10."}, {"quantity": "energy for the atom to leave with its ligands", "definition": "[the surface with 1 hfac on its Hf atom and 1 F fewer] → [the surface without its Hf atom and 4 F] + HfF₃(hfac)", "eV": {"r²SCAN+rVV10": 3.5, "HSE06-D3(BJ)": 3.22, "rev-vdW-DF2": 2.68, "ωB97M-V": 3.56}}, {"quantity": "energy for the atom to leave as its plain halide", "definition": "[the starting surface] → [the surface without its Hf atom and 4 F] + HfF₄", "eV": {"r²SCAN+rVV10": 3.0, "HSE06-D3(BJ)": 2.72, "rev-vdW-DF2": 2.23, "ωB97M-V": 3.05}}, {"quantity": "energy of the whole removal from this site", "definition": "[the starting surface] + Hhfac → [the surface without its Hf atom and 4 F] + HfF₃(hfac) + HF", "eV": {"r²SCAN+rVV10": 2.86, "HSE06-D3(BJ)": 2.61, "rev-vdW-DF2": 2.21, "ωB97M-V": 2.88}}], "states": {"about": "All of these are r²SCAN+rVV10's, unless a key names another method. An atom's number is its place in the cell, and a bonded neighbour is any atom within about 1.3 times the sum of the covalent radii. A slab's gap and edges are those of the whole thin slab at its k-points, surface states and underside included, so they aren't the material's own. Where a molecule has no bound empty level, its LUMO is a state of its box. The dipole is the whole cell's, and is positive where its positive end is on top. Numbers differ from state to state. Positions are those of the reacting atom, its ligands and their bonded neighbours, or of the atoms around a vacancy, with the vacuum along +z.", "each": [{"state": "the starting surface", "formula": "Hf₂₁F₈₄", "bonded_neighbours_Å": {"Hf101": "F58 1.88, F29 1.88, F81 2.06, F43 2.08, F40 2.08, F64 2.14"}, "bonds_that_tie_it_to_the_surface_Å": {"Hf101": [2.06, 2.08, 2.08, 2.14]}, "bader_charges_e": {"Hf101": 2.89}, "gap_eV": {"r²SCAN+rVV10": 6.51, "HSE06-D3(BJ)": 8.09}, "band_edges_from_the_vacuum_eV": {"r²SCAN+rVV10": {"highest_filled": -10.42, "lowest_empty": -3.9}, "HSE06-D3(BJ)": {"highest_filled": -11.54, "lowest_empty": -3.45}}, "dipole_e_Å": 0.31, "positions_Å": "F29 11.54 6.23 16.30; F40 10.16 8.56 15.70; F43 10.86 7.35 13.63; F58 8.60 5.91 16.45; F64 8.46 6.97 13.86; F81 10.44 4.86 14.20; Hf101 9.96 6.53 15.32"}, {"state": "the surface with 1 hfac on its Hf atom and 1 F fewer", "formula": "Hf₂₁C₅HO₂F₈₉", "other_starts_relaxed_by_dft_lie_higher_by_eV": [0.03, 0.03, 0.12], "bonded_neighbours_Å": {"Hf100": "F29 1.88, F42 2.10, F80 2.10, F57 2.15, F63 2.16, O117 2.09, O105 2.12"}, "bonds_that_tie_it_to_the_surface_Å": {"Hf100": [2.1, 2.1, 2.15, 2.16]}, "ligands'_bonds_to_metal_atoms_Å": ["hfac: O105–Hf100 2.12, O117–Hf100 2.09"], "rise_from_its_starting_place_Å": 0.06, "bader_charges_e": {"Hf100": 2.88, "O105": -1.22, "O117": -1.22, "sum over the ligands": -0.65}, "gap_eV": {"r²SCAN+rVV10": 3.52, "HSE06-D3(BJ)": 4.38}, "band_edges_from_the_vacuum_eV": {"r²SCAN+rVV10": {"highest_filled": -8.13, "lowest_empty": -4.61}, "HSE06-D3(BJ)": {"highest_filled": -8.66, "lowest_empty": -4.28}}, "dipole_e_Å": 0.64, "positions_Å": "F29 11.58 6.44 16.24; F42 10.80 7.30 13.67; F57 10.15 8.59 15.65; F63 8.30 6.80 13.96; F80 10.46 4.91 14.08; Hf100 9.91 6.47 15.37; O105 9.59 4.61 16.36; C106 9.07 4.28 17.46; C107 9.56 2.93 18.01; F108 9.80 2.06 17.03; F109 8.70 2.39 18.87; F110 10.71 3.16 18.66; C111 8.20 5.07 18.21; C112 7.92 6.35 17.79; C113 6.91 7.20 18.56; F114 5.79 7.33 17.83; F115 6.58 6.63 19.72; F116 7.40 8.41 18.80; O117 8.44 6.94 16.78; H118 7.75 4.67 19.11"}, {"state": "Hhfac", "formula": "C₅H₂O₂F₆", "bonded_neighbours_Å": {"H1": "O14 1.01"}, "bader_charges_e": {"H1": 0.65, "O14": -1.16}}, {"state": "HF", "formula": "HF", "bonded_neighbours_Å": {"H1": "F2 0.92"}, "bader_charges_e": {"H1": 0.72, "F2": -0.72}}, {"state": "the surface without its Hf atom and 4 F", "formula": "Hf₂₀F₈₀", "other_starts_relaxed_by_dft_lie_higher_by_eV": [0.06, 0.06, 0.12, 0.28], "bonded_neighbours_Å": {"F39": "Hf86 2.06, Hf93 2.19", "F60": "Hf91 1.89", "Hf86": "F40 1.87, F39 2.06, F75 2.07, F38 2.09, F29 2.10, F41 2.11, F4 2.19", "Hf85": "F17 2.03, F23 2.03, F69 2.04, F49 2.05, F10 2.07, F77 2.08, F63 2.14", "Hf91": "F60 1.89, F30 1.95, F72 2.06, F28 2.10, F66 2.12, F59 2.15, F26 2.18", "F54": "Hf88 1.89", "F77": "Hf85 2.08, Hf99 2.17", "Hf88": "F34 1.89, F54 1.89, F79 2.11, F19 2.13, F64 2.19, F72 2.19, F8 2.30"}, "gap_eV": {"r²SCAN+rVV10": 6.17, "HSE06-D3(BJ)": 7.77}, "dipole_e_Å": 0.2, "positions_Å": "F39 10.83 -3.71 14.05; F54 17.35 -6.09 15.37; F60 8.37 -4.95 13.74; F77 12.93 -8.37 13.70; Hf85 11.38 -7.84 12.42; Hf86 11.46 -1.85 14.67; Hf88 15.67 -5.58 14.66; Hf91 7.07 -4.49 12.45"}, {"state": "HfF₃(hfac)", "formula": "HfC₅HO₂F₉", "other_starts_relaxed_by_dft_lie_higher_by_eV": [0.0], "bonded_neighbours_Å": {"Hf1": "F4 1.89, F3 1.89, F2 1.90, O17 2.11, O5 2.18"}, "bader_charges_e": {"Hf1": 2.79, "F2": -0.7, "F3": -0.69, "F4": -0.69, "O5": -1.22, "O17": -1.23}, "homo_lumo_gap_eV": {"r²SCAN+rVV10": 3.58, "HSE06-D3(BJ)": 4.43}, "positions_Å": "Hf1 10.04 11.25 8.16; F2 9.08 12.62 9.05; F3 9.76 11.74 6.36; F4 11.80 11.60 8.76; O5 10.71 9.30 7.46; C6 10.38 8.11 7.67; C7 11.19 7.07 6.89; F8 12.49 7.19 7.19; F9 11.04 7.28 5.58; F10 10.81 5.82 7.17; C11 9.35 7.70 8.52; C12 8.62 8.64 9.22; C13 7.49 8.21 10.16; F14 7.35 6.88 10.20; F15 7.75 8.64 11.40; F16 6.34 8.74 9.76; O17 8.78 9.90 9.17; H18 9.13 6.65 8.64"}, {"state": "HfF₄", "formula": "HfF₄", "bonded_neighbours_Å": {"Hf1": "F5 1.89, F2 1.89, F4 1.89, F3 1.89"}, "bader_charges_e": {"Hf1": 2.78, "F5": -0.69}}]}, "run_times": ["r²SCAN+rVV10 relaxation in our DFT code, with the learned potential PET-MAD choosing the steps, 15 runs (100 to 118 atoms): 50 to 196 s each on 16 vCPUs (AMD EPYC, Intel Xeon).", "r²SCAN+rVV10 single point in our DFT code, with a search for lower electronic states, 15 runs (100 to 118 atoms): 89 to 973 s each on 16 vCPUs (AMD EPYC, AMD EPYC 9755, Intel Xeon).", "search for low forms with the learned potential PET-MAD and D3(BJ), 5 runs (100 to 118 atoms): 1,442 to 3,853 s each on 16 vCPUs (AMD EPYC, Intel Xeon).", "search for low forms with the learned potential PET-MAD and D3(BJ) (105 atoms): 1,984 s on 32 vCPUs (AMD EPYC).", "rev-vdW-DF2 single point in our DFT code, with a search for lower electronic states, 4 runs (100 to 118 atoms): 50 to 147 s each on 16 vCPUs (AMD EPYC, AMD EPYC 9755).", "RPBE single point in our DFT code, with a search for lower electronic states, 4 runs (100 to 118 atoms): 32 to 88 s each on 16 vCPUs (AMD EPYC, Intel Xeon).", "HSE06-D3(BJ) single point in our DFT code, with a search for lower electronic states (105 atoms): 20 s on one H200.", "ωB97M-V single point in our DFT code, with a search for lower electronic states (105 atoms): 47 s on one H200.", "HSE06-D3(BJ) single point in our DFT code, with a search for lower electronic states, 3 runs (100 to 118 atoms): 699 to 877 s each on 16 vCPUs (Intel Xeon).", "ωB97M-V single point in our DFT code, with a search for lower electronic states, 3 runs (100 to 118 atoms): 2,040 to 3,282 s each on 16 vCPUs (AMD EPYC, Intel Xeon).", "search for a molecule's low forms with the learned potential OrbMol-v2, 4 runs (2 to 18 atoms): 16 to 82 s each on 8 vCPUs (AMD EPYC, Intel Xeon).", "r²SCAN+rVV10 relaxation of a molecule in our DFT code, with the learned potential OrbMol-v2 choosing the steps, 5 runs (2 to 18 atoms): 12 to 83 s each on 16 vCPUs (AMD EPYC).", "r²SCAN+rVV10 single point of a molecule in our DFT code, with a search for lower electronic states, 3 runs (15 to 18 atoms): 29 to 59 s each on 16 vCPUs (AMD EPYC).", "rev-vdW-DF2 single point of a molecule in our DFT code, with a search for lower electronic states, 2 runs (15 to 18 atoms): 20 to 29 s each on 16 vCPUs (AMD EPYC).", "RPBE single point of a molecule in our DFT code, with a search for lower electronic states, 2 runs (15 to 18 atoms): 13 to 22 s each on 16 vCPUs (AMD EPYC).", "HSE06-D3(BJ) single point of a molecule in our DFT code, with a search for lower electronic states, 3 runs (5 to 18 atoms): 11 to 19 s each on one H200.", "ωB97M-V single point of a molecule in our DFT code, with a search for lower electronic states, 2 runs (15 to 18 atoms): 22 to 31 s each on one H200.", "r²SCAN+rVV10 single point of a molecule in our DFT code, with a search for lower electronic states, 2 runs (2 to 5 atoms): 32 to 57 s each on 8 vCPUs (AMD EPYC).", "rev-vdW-DF2 single point of a molecule in our DFT code, with a search for lower electronic states, 2 runs (2 to 5 atoms): 18 to 22 s each on 8 vCPUs (AMD EPYC).", "RPBE single point of a molecule in our DFT code, with a search for lower electronic states, 2 runs (2 to 5 atoms): 9 to 11 s each on 8 vCPUs (AMD EPYC).", "HSE06-D3(BJ) single point of a molecule in our DFT code, with a search for lower electronic states (2 atoms): 19 s on 8 vCPUs (AMD EPYC).", "ωB97M-V single point of a molecule in our DFT code, with a search for lower electronic states (2 atoms): 66 s on 8 vCPUs (AMD EPYC).", "ωB97M-V single point of a molecule in our DFT code, with a search for lower electronic states (5 atoms): 17 s on one H100."]}